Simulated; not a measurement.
{"formula": "VMoCr2", "space_group": "Fm-3m", "property": "optical response and colour of a metal", "method": {"name": "r²SCAN", "program": "dft", "known_error": "In our tests on 21 metals, its reflectance near 633 nm missed the measured one by 4 percentage points in the median, but by 19 to 28 in copper, TiN and AuAl₂, and in an earlier test by 38 in VN."}, "notes": ["The spectrum is that of independent particles, without local fields or spin–orbit coupling. The free electrons' damping isn't calculated, but taken as 0.1 eV. The transitions between bands are smeared by 0.1 eV, and their lifetimes, which would smooth peaks and dips, are left out.", "A reflectance is a flat surface's at normal incidence, and the colour is that of its mirror reflection in daylight. They and ε are means over polarisations. The film is free-standing and has that mean ε, and the sunlight is AM1.5G. The sphere is far smaller than the wavelength, and a value for a range is a mean over photon energy.", "These are the figures of the magnetic order that is given, and can change much with that order. The plasma energy and colour can be far off if the moments are false.", "The lowest plasmon is taken as the first energy at which ε₁ rises through zero with an ε₂ under 2, or under 5 if that zero is sharp. The strongest peak of energy loss can lie far higher. Over 8 eV ε₁ often grazes zero, so the plasmon can be many eV wide, and another zero could have counted. Its energy hasn't been tested against measurement.", "The remaining notes are on the crystal's structure and ground state.", "r²SCAN puts the magnetic metals Cr, Fe and Co too low in energy beside many of their compounds, so one that has been made can seem unstable, most of all where that element is among its competing phases.", "r²SCAN can give a metal moments that are too large, or that the real one lacks, and can choose the wrong order."], "values": {"unscreened_plasma_energy_of_free_electrons_eV": 5.7, "lowest_plasmon_eV": 10.79, "interband_onset_eV": null, "reflectance_percent": {"450 nm": 59, "550 nm": 61, "633 nm": 57, "650 nm": 56}, "permittivity_at_633_nm": {"ε1": 20, "ε2": 33}, "interband_ε2": {"0.5 eV": 43, "0.75 eV": 24, "1 eV": 23, "1.25 eV": 22, "1.5 eV": 20, "2 eV": 33, "3 eV": 32, "5 eV": 14}, "colour_CIELAB": {"L*": 82, "a*": -3, "b*": 0, "C*": 3}, "sunlight_absorbed_by_an_opaque_piece_percent": 40, "daylight_through_a_10_nm_film_percent": 10, "absorption_of_a_small_sphere_in_water_um2_per_um3": {"400 to 700 nm": 6.8, "700 to 1350 nm": 4.6}, "mean_interband_ε2_from_800_to_2500_nm": 24}, "structure": {"cell": {"a": 5.959}, "sites": [["V", "4a", 0, 0, 0], ["Mo", "4b", 0.5, 0.5, 0.5], ["Cr", "8c", 0.25, 0.25, 0.25]], "relaxed_in": "r²SCAN", "starting_structure": "a calculated one from the Alexandria database"}, "ground_state": {"method": "r²SCAN", "program": "dft", "energy_above_hull_meV_per_atom": 115, "magnetic_order": "ferrimagnetic"}, "notes_on_the_results": {"notes": ["The mean ε₁ first rises through zero at 1.24 eV, but with an ε₂ of 24 that is too damped to count as a plasmon. The lowest zero that is sharp, or has little loss, is the plasmon at 10.79 eV.", "Up to 8 eV, the mean ε₂ of the transitions between bands has a local peak of 40 at 2.3 eV. It is already over 1 at 0.3 eV, the lowest energy that is looked at, so no onset is given. A clear window, in which it stays under 1 just above the plasmon, is looked for only where the plasmon lies under 5 eV.", "Between 0.5 and 5 eV, a small sphere of it in water absorbs with its most prominent peak at 1.32 eV, where its cross-section for each volume is 6.2 μm² per μm³ and ε is 4.3 + 20i. By 5 eV that cross-section has risen further, to 28. The sphere's plasmon needs ε₁ near −3.5 and a small ε₂."]}, "run_times": {"this_property": ["r²SCAN single point with independent-particle optics (4 atoms, 16×16×16 k-mesh, 66 bands, k·p interpolation between the k-points, spin-polarised): 81 s on 4 vCPUs (Intel Xeon)."]}}